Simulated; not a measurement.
{"reaction": "La(hmds)3 → La(hmds)2 + hmds", "what": "Loss of hmds from tris(bis(trimethylsilyl)amido)lanthanum as a radical, in the gas", "ligands": {"hmds": "bis(trimethylsilyl)amido"}, "about": "Each species is calculated as one uncharged molecule in vacuum, in its lowest form found, whatever its form in a real solid, liquid or vapour. Molecules are chosen to fill series, and some have never been made.", "series": ["Loss of hmds from M(hmds)3 as a radical, in the gas", "Loss of X from LaX3 as a radical, in the gas", "Loss of hmds from La(hmds)Z2 as a radical, in the gas"], "method": {"program": "The DFT code, in Gaussian basis sets, with all electrons and scalar relativity (X2C).", "structures": "Shapes, conformers and spins were searched with the learned potential OrbMol-v2. The lowest few of each spin were then relaxed in PBE0-D3(BJ), which also gave the harmonic vibrations. That used x2c-TZVPPall on C and H, and the energies' basis on other atoms.", "energies": "Single points on those structures, each with a search for lower electronic states, in x2c-TZVPPall (quadruple zeta from K on) with added diffuse functions, and with no counterpoise correction. Open shells are unrestricted, and so is a singlet where that lowers it. Each species has the spin that is lowest in ωB97M-V, which is the main method. ωB97M(2) is a double hybrid. Its second-order term can fail badly for a partly filled d shell, above all in the first row.", "thermal_terms": "An ideal gas at 1 bar, of rigid rotors with PBE0-D3(BJ)'s unscaled harmonic vibrations. The entropy of modes under about 100 cm⁻¹ is damped by Grimme's formula. Only one conformer counts, so entropies and free energies of floppy molecules are rough. All the methods share these terms, and the spin–orbit shift.", "charges_and_bond_orders": "Intrinsic charges and spin populations come from the DFT code's own form of intrinsic atomic orbitals, and bond orders are Wiberg–Mayer indices in similar orbitals.", "spin_orbit_coupling": "Its shift is that of self-consistent two-component PBE0, in a triple-zeta basis with spin–orbit core potentials on heavy atoms. A light degenerate radical has its first-order lowering instead, and a free F, Cl or Br atom has its hydride's shift plus that lowering (an atom's from the DFT code's built-in PBE atom)."}, "check_against_measurements": "This reaction counts as unchecked, as the check had too few cases like it. On 30 measured transition metals' bond enthalpies (nearly all to F, Cl or methyl, and none of them to Zr or Hf), ωB97M-V is off by a mean of 18 kJ/mol (4.8%), and passes the marks that were set beforehand.", "check_of_the_search": "Of 139 random reactions that were searched again, with 2.5 times the effort and other random starts, 0 of 263 species and 2 of 32 saddles came out over 4 kJ/mol lower. The largest fall in a barrier was 41 kJ/mol (13%). The reaction enthalpies moved by a mean of 0.1 kJ/mol (0.04%). That leaves out 1 whose repeat hadn't ended.", "products_less_reactants": {"enthalpy_at_298_K_kJ_per_mol": {"ωB97M-V": 503.8, "PBE0-D3(BJ)": 482.6, "r²SCAN-D4": 464.9, "ωB97M(2)": 492.5}, "agreement": "The 4 values agree on its sign. They span 39 kJ/mol, or 8% of ωB97M-V's.", "its_parts_kJ_per_mol": {"ωB97M-V electronic energy": 511.4, "spin–orbit shift": 0.0, "PBE0-D3(BJ) zero-point energy": -7.4, "heating to 298 K": -0.1}, "PBE0-D3(BJ)_entropy_at_298_K_J_per_mol_K": 245, "ωB97M-V_Gibbs_energy_at_1_bar_kJ_per_mol": {"298 K": 431, "500 K": 378, "700 K": 326}, "D3(BJ)_dispersion's_part_of_PBE0's_value_kJ_per_mol": 64.2}, "the_broken_bond_in_PBE0-D3(BJ)": {"ligand": "hmds", "distances_Å": {"La–N": 2.337}, "bond_order": 0.77, "relaxed_force_constant_N_per_m": 138, "ligand's_intrinsic_charge_e": -0.4, "ligand's_Bader_charge_e": -0.7, "electronic_energy_to_part_the_unrelaxed_fragments_kJ_per_mol": 518, "their_relaxation_afterwards_kJ_per_mol": {"the rest": -11, "the ligand": -17}}, "ceilings_on_the_rate": {"method": "A rough ceiling, as no path was searched: the equilibrium constant, times the rate at which the two products would rejoin if every collision of hard spheres 5 Å across did so, and at most kT/h. A barrier to rejoining, a change of spin or the need to line up makes the real rate lower, perhaps by powers of ten. It's the forward rate alone, in the high-pressure limit, so a small molecule at a reactor's pressure can be far slower, and a surface far faster. The rates aren't checked against measurements, and an error of 10 kJ/mol changes one 8-fold at 300 °C. The methods share their entropies, whose error can be tenfold too, and isn't in the spread.", "200 °C": {"log10_of_the_rate_per_s": {"ωB97M-V": -33.0, "PBE0-D3(BJ)": -30.6, "r²SCAN-D4": -28.7, "ωB97M(2)": -31.7}, "spread_across_methods_in_powers_of_ten": 4.3, "in_ωB97M-V": {"set_by": "the products' parting", "ΔH_kJ_per_mol": 502, "log10_of_the_prefactor_of_exp(−ΔH/RT)_per_s": 22.4}}, "300 °C": {"log10_of_the_rate_per_s": {"ωB97M-V": -23.2, "PBE0-D3(BJ)": -21.3, "r²SCAN-D4": -19.7, "ωB97M(2)": -22.2}, "spread_across_methods_in_powers_of_ten": 3.5, "in_ωB97M-V": {"set_by": "the products' parting", "ΔH_kJ_per_mol": 500, "log10_of_the_prefactor_of_exp(−ΔH/RT)_per_s": 22.4}}, "400 °C": {"log10_of_the_rate_per_s": {"ωB97M-V": -16.4, "PBE0-D3(BJ)": -14.7, "r²SCAN-D4": -13.4, "ωB97M(2)": -15.5}, "spread_across_methods_in_powers_of_ten": 3.0, "in_ωB97M-V": {"set_by": "the products' parting", "ΔH_kJ_per_mol": 499, "log10_of_the_prefactor_of_exp(−ΔH/RT)_per_s": 22.3}}}, "species": [{"species": "La(hmds)3", "name": "tris(bis(trimethylsilyl)amido)lanthanum", "formula": "C18H54LaN3Si6", "spin": "singlet", "starts_relaxed": {"by the learned potential": 48, "by DFT, until clearly higher": 1}, "in_PBE0-D3(BJ)": {"bonds_to_the_centre": [{"ligand": "hmds", "count": 3, "distances_Å": {"La–N": 2.337}, "bond_order": 0.77, "relaxed_force_constant_N_per_m": 138, "ligand's_intrinsic_charge_e": -0.4}], "angles_degrees": {"N–La–N": [120]}, "centre's_charge_e": {"intrinsic": 1.21, "Bader": 2.1}, "dipole_moment_D": 0.01, "highest_filled_level_eV": -6.52, "orbital_gap_eV": 6.01, "zero_point_energy_kJ_per_mol": 1794.6, "entropy_at_298_K_J_per_mol_K": 1150, "strongest_harmonic_infrared_bands_[cm⁻¹,km/mol]": [[775, 482], [853, 1028], [877, 725], [1055, 1389], [1269, 577]], "atoms_Å": "La 0.000 0.000 0.000; C 1.109 1.083 -2.875; Si 1.928 -0.622 -2.765; C 1.232 -1.681 -4.147; C 3.763 -0.382 -3.063; N 1.574 -1.231 -1.211; Si 2.191 -2.602 -0.404; C 1.133 -2.836 1.150; C 2.056 -4.176 -1.414; C 3.973 -2.395 0.143; H 0.023 1.067 -2.722; H 1.558 1.797 -2.176; H 1.262 1.499 -3.873; H 1.399 -1.223 -5.125; H 1.703 -2.666 -4.156; H 0.157 -1.833 -4.026; H 4.211 0.232 -2.278; H 4.286 -1.341 -3.074; H 3.949 0.106 -4.023; H 1.140 -1.974 1.829; H 1.519 -3.675 1.734; H 0.096 -3.088 0.904; H 1.031 -4.337 -1.754; H 2.696 -4.129 -2.298; H 2.362 -5.049 -0.831; H 4.098 -1.498 0.753; H 4.635 -2.299 -0.720; H 4.313 -3.252 0.731; C -4.634 -0.820 -1.235; Si -2.850 -0.649 -1.787; C -1.958 -2.253 -1.320; C -2.816 -0.499 -3.656; N -2.021 0.616 -0.997; Si -2.437 2.262 -0.825; C -2.834 3.097 -2.457; C -0.917 3.130 -0.101; C -3.870 2.540 0.352; H -5.221 0.053 -1.532; H -4.701 -0.911 -0.148; H -5.104 -1.700 -1.679; H -2.046 -2.473 -0.250; H -0.898 -2.273 -1.602; H -2.420 -3.095 -1.841; H -3.278 -1.366 -4.136; H -3.357 0.391 -3.984; H -1.792 -0.415 -4.028; H -2.023 2.960 -3.175; H -2.993 4.170 -2.325; H -3.743 2.680 -2.898; H -1.147 4.184 0.078; H -0.592 2.728 0.866; H -0.070 3.118 -0.796; H -4.787 2.094 -0.041; H -3.676 2.086 1.326; H -4.058 3.605 0.509; C -0.224 -0.696 4.808; Si -0.804 0.282 3.317; C -2.068 -0.787 2.397; C -1.688 1.822 3.921; N 0.447 0.619 2.207; Si 1.975 1.336 2.460; C 1.878 2.981 3.355; C 3.168 0.223 3.385; C 2.706 1.669 0.745; H 0.465 -0.107 5.418; H -1.064 -0.985 5.445; H 0.299 -1.605 4.502; H -2.488 -0.312 1.502; H -1.655 -1.764 2.123; H -2.920 -0.992 3.050; H -1.011 2.457 4.497; H -2.062 2.416 3.084; H -2.537 1.571 4.562; H 1.520 2.848 4.379; H 2.858 3.462 3.408; H 1.191 3.664 2.849; H 4.161 0.673 3.456; H 3.272 -0.744 2.888; H 2.813 0.033 4.400; H 2.818 0.770 0.125; H 3.711 2.084 0.848; H 2.125 2.414 0.191"}}, {"species": "La(hmds)2", "name": "bis(bis(trimethylsilyl)amido)lanthanum", "formula": "C12H36LaN2Si4", "spin": "doublet", "⟨S²⟩_in_ωB97M-V": 0.751, "starts_relaxed": {"by the learned potential": 48, "by DFT, until clearly higher": 2}, "in_PBE0-D3(BJ)": {"bonds_to_the_centre": [{"ligand": "hmds", "count": 2, "distances_Å": {"La–N": 2.287}, "bond_order": 0.9, "relaxed_force_constant_N_per_m": 150, "ligand's_intrinsic_charge_e": -0.34}], "angles_degrees": {"N–La–N": [110]}, "centre's_charge_e": {"intrinsic": 0.69, "Bader": 1.49}, "centre's_intrinsic_spin_population": 0.92, "dipole_moment_D": 0.21, "highest_filled_level_eV": -3.11, "orbital_gap_eV": 1.92, "zero_point_energy_kJ_per_mol": 1194.8, "entropy_at_298_K_J_per_mol_K": 866, "strongest_harmonic_infrared_bands_[cm⁻¹,km/mol]": [[778, 252], [857, 316], [872, 399], [891, 298], [1028, 720]], "atoms_Å": "La 0.000 0.000 0.000; C 2.249 -0.059 -4.391; Si 0.611 -0.088 -3.478; C 0.234 -1.875 -3.025; C -0.717 0.519 -4.657; N 0.655 0.835 -2.026; Si 1.191 2.444 -1.812; C 0.236 3.707 -2.813; C 3.022 2.694 -2.113; C 0.891 2.834 0.030; H 3.072 -0.349 -3.734; H 2.470 0.935 -4.786; H 2.231 -0.751 -5.236; H 1.035 -2.315 -2.423; H 0.141 -2.482 -3.930; H -0.706 -1.973 -2.474; H -0.782 -0.124 -5.538; H -0.499 1.533 -5.001; H -1.699 0.538 -4.182; H 0.547 4.724 -2.561; H -0.838 3.625 -2.638; H 0.411 3.564 -3.882; H 3.331 3.703 -1.828; H 3.273 2.554 -3.166; H 3.612 1.981 -1.533; H 1.528 2.271 0.730; H 1.144 3.883 0.200; H -0.154 2.745 0.368; C -4.923 -0.325 0.110; Si -3.384 -0.312 -0.963; C -3.802 -1.171 -2.578; C -2.957 1.483 -1.337; N -2.033 -1.033 -0.180; Si -1.949 -2.553 0.599; C -3.008 -2.691 2.137; C -2.319 -4.007 -0.522; C -0.140 -2.723 1.175; H -5.726 0.248 -0.360; H -4.723 0.113 1.091; H -5.293 -1.341 0.266; H -4.126 -2.199 -2.401; H -4.612 -0.654 -3.100; H -2.941 -1.208 -3.249; H -2.057 1.574 -1.951; H -3.774 1.958 -1.888; H -2.810 2.060 -0.419; H -4.071 -2.669 1.889; H -2.809 -3.626 2.667; H -2.810 -1.863 2.821; H -2.149 -4.954 -0.004; H -3.362 -3.990 -0.845; H -1.693 -3.990 -1.417; H 0.158 -2.024 1.971; H 0.617 -2.677 0.376; H -0.016 -3.717 1.611"}}, {"species": "hmds", "name": "bis(trimethylsilyl)aminyl radical", "formula": "C6H18NSi2", "smiles": "C[Si](C)(C)[N][Si](C)(C)C", "spin": "doublet", "⟨S²⟩_in_ωB97M-V": 0.754}], "run_times": ["search over shapes, conformers and spins, with the learned potential OrbMol-v2, 3 runs (27 to 82 atoms): 36 to 2,374 s each on 4 vCPUs (AMD EPYC, Intel Xeon).", "PBE0-D3(BJ) relaxations and vibrations, in the DFT code (82 atoms): 107 s on one H200.", "single points in four functionals, with PBE0's charges and bond orders, in the DFT code (82 atoms): 65 s on one H200.", "PBE0-D3(BJ) relaxations and vibrations, in the DFT code (55 atoms): 3,775 s on 32 vCPUs (AMD EPYC).", "single points in four functionals, with PBE0's charges and bond orders, in the DFT code (55 atoms): 1,686 s on 32 vCPUs (AMD EPYC).", "PBE0-D3(BJ) relaxations and vibrations, in the DFT code (27 atoms): 251 s on 8 vCPUs (AMD EPYC).", "single points in four functionals, with PBE0's charges and bond orders, in the DFT code (27 atoms): 218 s on 8 vCPUs (AMD EPYC).", "PBE0 single points without and with spin–orbit coupling, in the DFT code (82 atoms): 61 s on 32 vCPUs (AMD EPYC).", "PBE0 single points without and with spin–orbit coupling, in the DFT code (55 atoms): 1,380 s on 16 vCPUs (AMD EPYC).", "PBE0 single points without and with spin–orbit coupling, in the DFT code (27 atoms): 136 s on 8 vCPUs (AMD EPYC).", "PBE0-D3(BJ) single points of the two unrelaxed fragments, in the DFT code (55 atoms): 56 s on 32 vCPUs (AMD EPYC)."]}